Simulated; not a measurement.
{"formula": "SiP4H8", "space_group": "P2_1/c", "property": "band gap under pressure", "method": {"name": "r²SCAN+rVV10, from cells of slightly less and more volume with the shape and atoms relaxed, at 0 K", "program": "dft", "known_error": "In our tests of r²SCAN on nine mostly stiff crystals without moments, the gap's dE/d ln V was on average 1.0 eV from the measured one and its dE/dP 7 meV per GPa, though a soft crystal's error per GPa can be many times that."}, "notes": ["The remaining notes are on the crystal's structure and ground state.", "In a crystal of molecules, the gap in r²SCAN+rVV10 was typically 35 to 45% narrower than by G₀W₀ in our tests."], "caution": "Some of these results are doubtful; see the notes after them.", "values": {"gap_slope_with_pressure_meV_per_GPa": null, "gap_slope_with_log_volume_eV": null, "least_direct_gap_slope_with_log_volume_eV": null, "hydrostatic_bulk_modulus_GPa": null}, "structure": {"cell": {"a": 9.838, "b": 7.228, "c": 10.923, "beta": 103.37}, "sites": [["Si", "4e", 0.2542, 0.0576, 0.371], ["P", "4e", 0.0755, 0.0228, 0.2004], ["P", "4e", 0.197, 0.5851, 0.0378], ["P", "4e", 0.3039, 0.1412, 0.9231], ["P", "4e", 0.4464, 0.5759, 0.8289], ["H", "4e", -0.0209, 0.13, 0.2498], ["H", "4e", 0.1181, 0.1732, 0.1342], ["H", "4e", 0.0749, 0.6703, 0.9643], ["H", "4e", 0.281, 0.7441, 0.0341], ["H", "4e", 0.2834, 0.0814, 0.796], ["H", "4e", 0.3786, 0.7457, 0.7862], ["H", "4e", 0.4224, 0.4989, 0.7058], ["H", "4e", 0.4508, 0.1622, 0.9395]], "relaxed_in": "r²SCAN+rVV10", "starting_structure": "a calculated one from the Materials Project"}, "ground_state": {"method": "r²SCAN+rVV10", "program": "dft", "energy_above_hull_meV_per_atom": 22, "band_gap_eV": 3.6, "magnetic_order": "none"}, "notes_on_the_results": {"notes": ["Under pressure the structure rearranges, with atoms moving by up to 0.19 Å, so the numbers that follow may be far off, and don't count as results. With 2% less and more volume (steps of 0.02 in ln V), and the shape and atoms relaxed, the pressure changes by +0.16 and −0.12 GPa, which is a bulk modulus of 7.0 GPa. Each 1% of volume changes a by 0.38%, b by 0.21% and c by 0.37%, and the angles too. The r²SCAN+rVV10 gap changes by −32 meV when squeezed and by +32 meV when stretched, so dE/d ln V is 1.62 eV and dE/dP is −232.0 meV per GPa. The least direct gap changes by −47 meV when squeezed and by +51 meV when stretched, so its dE/d ln V is 2.47 eV and its dE/dP is −353.4 meV per GPa."]}, "run_times": {"this_property": ["r²SCAN+rVV10 relaxation in a fixed cell, 9 runs (52 atoms, 54 k-points): from 31 s (1 step) to 1.8 min (6 steps) on 16 vCPUs (Intel Xeon), summing to 11 min.", "r²SCAN+rVV10 single point with band energies, 3 runs (52 atoms, 18 k-points): from 16 s (bands at 26 k-points) to 25 s (bands at 25 k-points) on 16 vCPUs (Intel Xeon), summing to 65 s.", "Together these used 3.3 vCPU-hours."]}}